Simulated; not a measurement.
{"formula": "CsPb2Br5", "space_group": "I4/mcm", "property": "the band gap in LAK, TASK, mTASK or HLE17, semilocal stand-ins for a hybrid", "method": {"name": "a meta-GGA made for gaps, starting from the crystal as relaxed in r²SCAN+rVV10", "program": "VASP 6.6.1", "settings": {"functional": "TASK"}, "run_in": "TASK", "in_general": "Each meta-GGA is self-consistent on the ground state's structure and magnetic order, without spin–orbit coupling. Against measured gaps, our mean signed errors for s–p semiconductors and for insulators over 4.5 eV were: TASK +0.1 and −0.5 eV, mTASK +0.4 and +0.5, LAK −0.2 and −2.4, HLE17 −0.3 and −1.7, and r²SCAN −0.6 and −2.5. All were low for oxides with empty d shells, and TASK averaged −0.7 in oxides and fluorides. VASP gives the levels, and our own scripts find the band edges. Any check in GPAW calls Libxc through a wrapper of our own for LAK and HLE17, and makes some of its PAW files afresh.", "caveats": ["With Tl, Pb or Bi, TASK's gaps lay 0.9 eV over the measured ones on average in our 15 tests, partly for want of spin–orbit coupling."]}, "notes": ["With Tl, Pb or Bi, TASK's gaps lay 0.9 eV over the measured ones on average in our 15 tests, partly for want of spin–orbit coupling."], "values": {"band_gap_in_TASK_in_eV": 4.26, "excess_of_the_least_direct_gap_over_the_band_gap_in_TASK_in_eV": 0.22}, "structure": {"cell": {"a": 8.452, "c": 14.983}, "sites": [["Cs", "4a", 0, 0, 0.25], ["Pb", "8h", 0.1653, 0.6653, 0], ["Br", "4c", 0, 0, 0], ["Br", "16l", 0.1527, 0.6527, 0.3691]], "relaxed_in": "r²SCAN+rVV10", "starting_structure": "a calculated one from the Materials Project"}, "notes_on_the_results": {"notes": ["Band gap in TASK, by VASP, on the structure that r²SCAN+rVV10 gave: 4.26 eV, indirect, from a point near k = (0.5, 0, 0) to the zone-boundary point k = (0, 0, 1). The least direct gap is 4.48 eV, at a point near k = (0.07, 0.07, 1). Here k is in the reciprocal axes of the conventional cell.", "Band gap in r²SCAN+rVV10 itself, by our DFT code in the ground state: 3.40 eV, indirect, from a point near k = (0.53, 0, 0.02) to the zone-boundary point k = (0, 0, 1)."]}, "run_times": {"this_calculation": ["VASP, TASK ground state and band-edge search (16 atoms, 16 k-points): 12 min on 16 vCPUs (AMD EPYC)."]}}